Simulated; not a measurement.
{"formula": "TmAgSe2", "space_group": "P2_12_12_1", "property": "core-level binding energy in X-ray photoemission", "of": {"line": "Ag 3d5/2"}, "method": {"name": "HSE06 without the valence electrons' spin–orbit coupling, with a core electron taken out of one atom in a supercell of 64 atoms, and the valence electrons relaxed (ΔSCF)", "program": "our DFT code", "known_error": "In our tests without moments, this calculation in HSE06 put 15 measured lines of elements past Ti too low by 0.4 to 2.8 eV, so only differences between one element's crystals should be set against measurements."}, "notes": ["The hole leaves the supercell charged. Our DFT code adds 0.23 eV for its periodic images, with the electrons' permittivity of 7.2 to 7.9 that it gives in r²SCAN.", "Counted from the valence band's top, an energy tells as much of that top as of the atom's charge, and a spectrum that is counted from the Fermi level would lie higher.", "The 4f electrons of Tm are held in the core, so the line is counted from a valence band's top that leaves out their levels, though those may be the real crystal's highest filled ones.", "The energies are the calculation's own, with no measured line to set their scale. In the supercell, our DFT code's search for a lower state of the electrons was off. Satellites, vibrations and surfaces are left out.", "The remaining notes are on the crystal's structure and ground state.", "Tm is calculated as trivalent, with its 4f electrons held in the core, so their moment and levels are left out. Its PAW file is pslibrary's, regenerated with an added f projector that was set by agreement with VASP.", "Tm's empty 4f level may really lie below the conduction band, and narrow the gap.", "r²SCAN puts Cu's and Ag's filled d levels too high, so such a compound's gap is typically 0.6 to 1.1 eV too narrow, and can close."], "values": {"binding_energy_from_the_valence_band_top_eV": 365.54, "counted_from": "the valence band's top"}, "structure": {"cell": {"a": 4.169, "b": 6.803, "c": 13.614}, "sites": [["Ag", "4a", 0.0122, 0.208, 0.3761], ["Tm", "4a", 0.2275, 0.7098, 0.3715], ["Se", "4a", 0.2271, 0.585, 0.7258], ["Se", "4a", 0.2324, 0.9846, 0.5276]], "relaxed_in": "r²SCAN", "starting_structure": "a calculated one from the Materials Project"}, "ground_state": {"method": "r²SCAN", "program": "our DFT code", "energy_above_hull_meV_per_atom": 5, "magnetic_order_without_4f_moments": "none"}, "notes_on_the_results": {"notes": ["The same calculation in plain r²SCAN gives 368.08 eV. Part of that difference is the core's own, and alike in all of the element's crystals.", "The remaining notes are on the crystal's structure and ground state.", "The crystal lies 5 meV per atom above another structure of this formula, one built by analogy with a form of TmAgTe₂, in space group P-42_1m."]}, "run_times": {"this_property": ["Our DFT code, HSE06 single point (16 atoms, 32 k-points): 4.6 min on 16 vCPUs (AMD EPYC).", "Our DFT code, r²SCAN DFPT permittivity and Born charges with their ground state (16 atoms, 60 k-points, 960-point k-mesh for the field's response in a reduced basis): 9.0 min on 16 vCPUs (AMD EPYC).", "pydefect, image-charge correction: 2 s on 4 vCPUs (AMD EPYC).", "Our DFT code, HSE06 ΔSCF core-level binding energy from a ground state and a spin-polarised core-hole run (64 atoms, 8 k-points): 2.4 h on 32 vCPUs (Intel Xeon).", "Our DFT code, r²SCAN single point (16 atoms, 32 k-points): 27 s on 4 vCPUs (AMD EPYC).", "Our DFT code, r²SCAN ΔSCF core-level binding energy from a ground state and a spin-polarised core-hole run (64 atoms, 8 k-points): 5.0 min on 16 vCPUs (AMD EPYC).", "Together these used 81 vCPU-hours."]}}